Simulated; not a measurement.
{"formula": "CaAs", "space_group": "P-62m", "property": "point defect", "of": {"defect": "Si on As's site", "site": ["As", "2e", 0, 0, 0.2879]}, "method": {"name": "HSE06 supercell at one k-point, with the atoms held where r²SCAN+rVV10 left them after a search in PBEsol, and corrected for its size", "program": "VASP 6.6.1, with our DFT code for the band gap and the permittivities, and pydefect 0.10.1 for the correction", "known_error": "Only two deep acceptors' levels were checked, which were 0.06 and 0.13 eV deeper than measured; those tests had no host whose gap r²SCAN closes."}, "caution": "Some of these results are doubtful; see the notes after them.", "values": {"host_band_gap_eV": 0.39, "stable_charges": [1, 0], "further_charges_may_be_stable": true, "transition_levels": [{"charges": "+1/0", "above_valence_band_eV": 0.1, "below_conduction_band_eV": 0.29}]}, "structure": {"cell": {"a": 7.831, "c": 5.884}, "sites": [["Ca", "3f", 0.3156, 0, 0], ["Ca", "3g", 0.6496, 0, 0.5], ["As", "2e", 0, 0, 0.2879], ["As", "4h", "1/3", "2/3", 0.2171]], "relaxed_in": "r²SCAN+rVV10", "starting_structure": "a measured one from the Crystallography Open Database"}, "ground_state": {"method": "r²SCAN+rVV10", "program": "our DFT code", "energy_above_hull_meV_per_atom": 0, "magnetic_order": "none"}, "notes_on_the_results": {"notes": ["Charges from +3 to −1 were calculated, in a supercell of 48 atoms whose images lie 9.8 Å apart. There, at one mean-value k-point, away from Γ, VASP relaxed 15 defect structures with PBEsol, and then, with r²SCAN+rVV10, the best at each charge that the defect held. A relaxation stops, often at its first step in the second functional, once it is predicted to gain under 4 meV more in the first or 8 meV in the second, and that gain is counted. One that runs out of steps may have up to 50 meV left. The size correction (after Kumagai and Oba) uses a static permittivity of 9.9 to 18.8 by axis. That permittivity may not be converged. Of two sites it is on the one that is lowest at a charge of −1, by 0.02 eV in PBEsol. Its other charges were started only there, and on another site its levels may differ.", "VASP then ran HSE06 on four of the defect's structures and on the perfect cell, with the atoms held. Those are the states that were stable in r²SCAN or might become so, and the hybrid hasn't tested any other charge. The valence-band top is the perfect cell's highest level, moved by r²SCAN's step from its k-point to the true top, and the gap of 0.4 eV is HSE06's by our DFT code.", "As the Fermi level rises through the gap, the defect's charge goes from +1 to 0. (+1/0) lies 0.10 eV above the valence-band top and 0.29 eV below the conduction-band bottom. No negative state was found to be stable in the gap (though the crossing (0/−1) lies only 0.10 eV inside the conduction band).", "Counting from the valence-band top, the study from r²SCAN+rVV10's energies, in the same gap, has (+1/0) at 0.08 eV.", "At a charge of 0, with one unpaired electron and 49% of the atoms' spin on one Si and one As, it has 1 As at 2.35 Å and 6 Ca at 3.01 to 3.04 Å, where As had 1 As at 2.50 Å and 6 Ca at 3.01 Å. At a charge of +1, with two unpaired electrons and 49% of the atoms' spin on one Si and one As, it has 1 As at 2.29 Å and 6 Ca at 3.06 to 3.11 Å, where As had 1 As at 2.50 Å and 6 Ca at 3.01 Å.", "In HSE06 some of the charge is in a band at a charge of +2, so that state is left out.", "By a count of its electrons this Si is a single acceptor, with a closed shell at a charge of −1. That misses being stable by no more than this method can err, so it may well be stable. Each charge's spin was chosen at a k-point that splits degenerate levels, and in PBEsol unless another came close there, so a higher one may be the true one. Only the nearest neighbours are listed, so longer bonds may be left out.", "The level (+1/0) lies so near the valence-band top that the charge +1 may not be stable.", "The remaining notes are on the crystal's structure and ground state.", "Learned potentials relaxed some other structures of this formula and put them higher, and DFT didn't calculate them, so one may still be lower.", "In r²SCAN+rVV10, a gap as narrow as this crystal's is often half the real one, or less."]}, "run_times": {"this_property": ["Our DFT code, r²SCAN single point, 2 runs (12 atoms): 14 s (36 k-points) and 25 s (441 k-points) on 4 vCPUs (AMD EPYC).", "Our DFT code, r²SCAN single point with band energies (12 atoms, 96 k-points, bands at 65 k-points): 18 s on 16 vCPUs (AMD EPYC).", "Our DFT code, r²SCAN single point with band energies, 2 runs (12 atoms, 96 k-points): 14 s (bands at 6 k-points) and 22 s (bands at 12 k-points) on 4 vCPUs (AMD EPYC).", "Our DFT code, HSE06 single point with band energies (12 atoms, 80 k-points, bands at 2 k-points): 1.9 min on 16 vCPUs (Intel Xeon).", "Our DFT code, r²SCAN single point with band energies (12 atoms, 80 k-points, bands at 4 k-points): 22 s on 4 vCPUs (Intel Xeon).", "Our DFT code, r²SCAN DFPT Γ-point phonons, permittivity and Born charges with their ground state (12 atoms, 96 k-points, 1,400-point k-mesh for the density and further k-points of its own for the field's response): 6.0 min on 16 vCPUs (Intel Xeon).", "pydefect, finite-size charge corrections, 20 runs: 2 to 3 s each on 4 vCPUs (AMD EPYC), summing to 41 s.", "Its runs, timed or not, include those on the perfect crystal, and the semilocal search for the defect's structures."]}}